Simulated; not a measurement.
{"formula": "C13H12Cl2N2OZn", "space_group": "P-1", "property": "electric field gradients and quadrupole couplings", "method": {"name": "r²SCAN+rVV10", "program": "dft", "known_error": "In our tests on 74 crystals, 83 quadrupole couplings of various elements lay typically 10% from the measured ones, and within 25% four times in five, though small ones can be far off."}, "notes": ["The gradients are for atoms at rest. Vzz is the tensor's principal value of largest size. A coupling is the size of eQVzz/h, for the isotope's tabulated quadrupole moment Q (Stone, IAEA, INDC(NDS)-0833, 2021). A site's number counts its element's sites in the structure's order.", "Our tests had no ²H, and no ¹⁴N in a molecule. Where water or a CH₃, NH₃ or NH₄ group turns, a measured coupling is an average, and can be far smaller.", "The remaining notes are on the crystal's structure and ground state.", "In a crystal of molecules, the gap in r²SCAN+rVV10 was typically 35 to 45% narrower than by G₀W₀ in our tests."], "caution": "Some of these results are doubtful; see the notes after them.", "structure": {"cell": {"a": 8.005, "b": 9.03, "c": 10.727, "alpha": 87.63, "beta": 77.08, "gamma": 64.55}, "sites": [["N", "2i", 0.0254, 0.3286, 0.4088], ["N", "2i", 0.0578, 0.5145, 0.212], ["H", "2i", 0.0604, 0.9398, 0.7919], ["H", "2i", 0.0575, 0.2171, 1.0165], ["H", "2i", 0.2004, 0.8316, 0.0208], ["H", "2i", 0.2395, 0.9258, 0.2814], ["H", "2i", 0.2669, 0.6788, 0.8938], ["H", "2i", 0.2633, 0.5814, 0.5896], ["H", "2i", 0.2633, 0.7442, 0.46], ["H", "2i", 0.3163, 0.1735, 0.5067], ["H", "2i", 0.3386, -0.0103, 0.6871], ["H", "2i", 0.368, 0.215, 0.9301], ["H", "2i", 0.4077, 0.3892, 0.7447], ["H", "2i", 0.438, 0.6767, 0.9749], ["Zn", "2i", 0.2613, 0.336, 0.2883], ["C", "2i", 0.0255, 0.228, 0.5123], ["C", "2i", 0.0503, 0.022, 0.7142], ["C", "2i", 0.0779, 0.6087, 0.1165], ["C", "2i", 0.0748, 0.2917, 0.9377], ["C", "2i", 0.119, 0.9016, 0.3267], ["C", "2i", 0.1144, 0.4826, 0.739], ["C", "2i", 0.1256, 0.5845, 0.632], ["C", "2i", 0.1323, 0.7991, 0.4273], ["C", "2i", 0.1951, 0.151, 0.5538], ["C", "2i", 0.2075, 0.0485, 0.6546], ["C", "2i", 0.25, 0.2914, 0.8885], ["C", "2i", 0.2726, 0.3869, 0.7865], ["C", "2i", 0.2896, 0.7035, 0.9859], ["O", "2i", 0.2543, 0.5954, 0.0791], ["Cl", "2i", 0.4012, 0.1094, 0.1593], ["Cl", "2i", 0.4586, 0.3866, 0.3727]], "relaxed_in": "r²SCAN+rVV10", "starting_structure": "a measured one from the Crystallography Open Database"}, "values": {"sites": {"N1": {"Vzz_1e21_V_per_m2": -6.68, "asymmetry": 0.16, "isotope": "14N", "quadrupole_coupling_size_MHz": 3.3, "highest_NQR_line_MHz": 2.61}, "N2": {"Vzz_1e21_V_per_m2": -5.08, "asymmetry": 0.56, "isotope": "14N", "quadrupole_coupling_size_MHz": 2.51, "highest_NQR_line_MHz": 2.23}, "H1": {"Vzz_1e21_V_per_m2": 2.92, "asymmetry": 0.05, "isotope": "2H", "quadrupole_coupling_size_MHz": 0.202, "highest_NQR_line_MHz": 0.154}, "H2": {"Vzz_1e21_V_per_m2": 2.92, "asymmetry": 0.07, "isotope": "2H", "quadrupole_coupling_size_MHz": 0.202, "highest_NQR_line_MHz": 0.155}, "H3": {"Vzz_1e21_V_per_m2": 2.72, "asymmetry": 0.08, "isotope": "2H", "quadrupole_coupling_size_MHz": 0.188, "highest_NQR_line_MHz": 0.145}, "H4": {"Vzz_1e21_V_per_m2": 2.78, "asymmetry": 0.06, "isotope": "2H", "quadrupole_coupling_size_MHz": 0.192, "highest_NQR_line_MHz": 0.147}, "H5": {"Vzz_1e21_V_per_m2": 2.69, "asymmetry": 0.08, "isotope": "2H", "quadrupole_coupling_size_MHz": 0.186, "highest_NQR_line_MHz": 0.143}, "H6": {"Vzz_1e21_V_per_m2": 2.69, "asymmetry": 0.09, "isotope": "2H", "quadrupole_coupling_size_MHz": 0.186, "highest_NQR_line_MHz": 0.144}, "H7": {"Vzz_1e21_V_per_m2": 2.86, "asymmetry": 0.09, "isotope": "2H", "quadrupole_coupling_size_MHz": 0.197, "highest_NQR_line_MHz": 0.153}, "H8": {"Vzz_1e21_V_per_m2": 2.79, "asymmetry": 0.08, "isotope": "2H", "quadrupole_coupling_size_MHz": 0.193, "highest_NQR_line_MHz": 0.149}, "H9": {"Vzz_1e21_V_per_m2": 2.8, "asymmetry": 0.06, "isotope": "2H", "quadrupole_coupling_size_MHz": 0.193, "highest_NQR_line_MHz": 0.148}, "H10": {"Vzz_1e21_V_per_m2": 2.77, "asymmetry": 0.04, "isotope": "2H", "quadrupole_coupling_size_MHz": 0.191, "highest_NQR_line_MHz": 0.145}, "H11": {"Vzz_1e21_V_per_m2": 2.8, "asymmetry": 0.07, "isotope": "2H", "quadrupole_coupling_size_MHz": 0.193, "highest_NQR_line_MHz": 0.148}, "H12": {"Vzz_1e21_V_per_m2": 2.78, "asymmetry": 0.09, "isotope": "2H", "quadrupole_coupling_size_MHz": 0.192, "highest_NQR_line_MHz": 0.148}, "Zn": {"Vzz_1e21_V_per_m2": 4.43, "asymmetry": 0.59, "isotope": "67Zn", "quadrupole_coupling_size_MHz": 13.1, "highest_NQR_line_MHz": 3.71}, "C1": {"Vzz_1e21_V_per_m2": -2.8, "asymmetry": 0.1}, "C2": {"Vzz_1e21_V_per_m2": 3.01, "asymmetry": 0.24}, "C3": {"Vzz_1e21_V_per_m2": -2.65, "asymmetry": 0.37}, "C4": {"Vzz_1e21_V_per_m2": 2.12, "asymmetry": 0.51}, "C5": {"Vzz_1e21_V_per_m2": 3.23, "asymmetry": 0.05}, "C6": {"Vzz_1e21_V_per_m2": -2.58, "asymmetry": 0.87}, "C7": {"Vzz_1e21_V_per_m2": 3.78, "asymmetry": 0.45}, "C8": {"Vzz_1e21_V_per_m2": 2.86, "asymmetry": 0.21}, "C9": {"Vzz_1e21_V_per_m2": 2.9, "asymmetry": 0.26}, "C10": {"Vzz_1e21_V_per_m2": 3.31, "asymmetry": 0.07}, "C11": {"Vzz_1e21_V_per_m2": 4.37, "asymmetry": 0.16}, "C12": {"Vzz_1e21_V_per_m2": 2.81, "asymmetry": 0.15}, "C13": {"Vzz_1e21_V_per_m2": 5.11, "asymmetry": 0.12}, "O": {"Vzz_1e21_V_per_m2": 16.7, "asymmetry": 0.6, "isotope": "17O", "quadrupole_coupling_size_MHz": 10.3, "highest_NQR_line_MHz": 2.92}, "Cl1": {"Vzz_1e21_V_per_m2": 11.1, "asymmetry": 0.03, "Vzz_axis": "towards a neighbouring Zn", "isotope": "35Cl", "quadrupole_coupling_size_MHz": 22.0, "highest_NQR_line_MHz": 11.0}, "Cl2": {"Vzz_1e21_V_per_m2": 12.1, "asymmetry": 0.09, "Vzz_axis": "towards a neighbouring Zn", "isotope": "35Cl", "quadrupole_coupling_size_MHz": 23.9, "highest_NQR_line_MHz": 12.0}}}, "ground_state": {"method": "r²SCAN+rVV10", "program": "dft", "energy_above_hull_meV_per_atom": 217, "magnetic_order": "none"}, "notes_on_the_results": {"notes": ["By Löwdin's projections, Cl1's p orbital along the axis of Vzz holds 1.80 electrons, and the two across it 1.95 each on average; Cl2's p orbital along the axis of Vzz holds 1.79 electrons, and the two across it 1.95 each on average. These counts move charge from anions to cations, so they compare only between sites with like neighbours, and to about 0.03 electron. In our tests an imbalance of under 0.2 electron followed the gradient poorly.", "Where the asymmetry is near 1, Vzz's sign and axis say little.", "The remaining notes are on the crystal's structure and ground state.", "Its volume ends 7% smaller than in the measured structure from which it began. The calculation leaves out thermal and zero-point expansion."]}, "run_times": {"this_property": ["r²SCAN+rVV10 single point with electric field gradients (62 atoms, 60 k-points): 22 s on 16 vCPUs (AMD EPYC).", "r²SCAN+rVV10 single point (62 atoms, 60 k-points): 37 s on 16 vCPUs (AMD EPYC).", "Together these used 16 vCPU-minutes."]}}